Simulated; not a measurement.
{"film": "amorphous InGaZnO₄", "defect": "one added H", "method": "Plane-wave PAW DFT in VASP 6.6.1, with the potentials In_d, Ga_d_GW, Zn, O and H, at 450 eV, in a periodic amorphous cell of about 72 metal atoms, made self-consistent at the one k-point (¼, ¼, ¼). Each run begins with a rough one in PBEsol, which in a charged cell gives a BRMIX warning, as it starts from neutral atoms. Every run is a single point at a structure that r²SCAN relaxed in our DFT code, in a cell that a learned potential had quenched. A defect's structure is a minimum from a search about one site. It needn't be the lowest there, nor its charge the stable one. The cell has one defect for about 100 O, and a uniform background cancels any charge. Its O are matched to the perfect film's by the least movement, which also names any vacant site, and a distance from the defect is from the nearest of that site and its H. The O K edge is the absorption of X-rays by one O's 1s electron, in the dipole approximation, as the mean of three polarisations. The cell is made self-consistent, without spin, with a whole 1s electron or half of one taken from that O and from the cell, in the meta-GGA r²SCAN or LAK. With that density held, the empty levels are found at four special k-points. A line's energy is its level, plus the cost in total energy of the whole hole in the same functional, plus one constant for each method, which puts crystalline ZnO's highest peak at 537.6 eV, the median of seven published spectra, which span 1.1 eV. Lines are Gaussians, 1 eV wide at half height, and there are no vibrations or excitations of a second electron. Everything is for 528 to 548 eV. The edge is where the cross-section first reaches 0.25 Mb, the mean energy is weighted by it, and a peak is a maximum that stands out by 3% of the highest. An initial-state shift is the depth of r²SCAN's 1s level with no hole, less the mean in the perfect cell. For that, the levels of the half of the atoms that lie furthest from the defect are aligned with the perfect cell's. The O is the hydroxyl's, or at a vacancy the one within 4 Å whose level the vacancy changes most, up or down. It's compared with the O at the same site of the perfect film. A film's spectrum would be the mean over all its O. The initial-state shifts aren't corrected for the charged defect's periodic images or background. In, Ga and Zn count as bonded to O within 2.65, 2.35 and 2.5 Å, and to H within 2.45, 2.2 and 2.25, and H to O within 1.3.", "film's_making": "The film is modelled by 8 cubic, periodic and stoichiometric cells of 168 atoms, with no surface and no hydrogen of their own. A learned potential cooled each from a melt, at 10 K/ps from 1,900 to 700 K, at no pressure. r²SCAN relaxed the cells to zero pressure, though a cube keeps a shear stress of about 1 GPa, and aged them: it put a vacancy (neutral, and +2) or a proton at each O, or a hydride beside each metal atom, relaxed, undid that and relaxed again, and kept any form that was over 0.04 eV lower with no O–O or metal–metal bond. A wider search can still find lower ones. A sputtered or ALD film isn't made so, and its structure may differ.", "known_errors": "At three sites in r²SCAN with a whole hole, a 3×3×3 mesh in place of the four k-points changed the cross-section by 1% on average, and moved the edge and peaks by at most 0.1 eV, though a faint peak can come or go. No larger cell was tried, and no second code has repeated a spectrum.", "lab_check": "Six measured peaks of crystalline β-Ga₂O₃, In₂O₃ and Mg(OH)₂ were compared with our nearest ones. On the scale that we had fixed beforehand, from the highest peaks of ZnO and MgO, r²SCAN's with a whole hole were 1.0 eV off on average, or 30% of the peaks' spacing, which misses our bar of 15%. That matched different peaks of MgO, so after seeing the spectra we set the scale here on ZnO alone. On it the miss is 0.5 eV (15%) with a whole hole in either functional, which is no fresh test. Half a hole does as well on the oxides, but gives no separate first peak in the hydroxide. The heights weren't checked, and we found no measured spectrum of a film like these or of a defect.", "series": "O K edges: added H atoms in amorphous InGaZnO₄", "cell": {"name": "cell 2, site 132", "atoms_with_no_defect": "In24 Ga24 Zn24 O96", "side_Å": 12.93, "film's_density_g/cm³": 5.84}, "charge": "+1", "hydrogen_is": "a hydroxyl", "atoms_within_4_Å_of_the_defect_or_described_below,_by_their_numbers_in_this_cell,_xyz_in_Å": "H 168: 0.00 0.00 0.00; O 101: -0.49 0.63 0.59; O 122: 0.98 -1.33 -0.56; In 4: -2.42 -0.21 0.67; Ga 39: 2.52 -0.50 0.13; Ga 25: -0.83 2.54 -0.19; Zn 58: 0.80 1.32 2.27; O 79: 2.21 0.00 1.87; O 82: -2.01 1.61 -1.40; In 21: 0.18 -2.99 0.53; O 93: -1.79 -2.39 0.73; O 92: 2.98 0.91 -0.87; O 132: -0.07 2.94 1.54; O 120: -2.99 -1.03 -1.31; In 10: 0.94 -2.05 -2.59; O 114: 0.49 3.33 -1.21; O 161: -0.85 -1.19 -3.46; In 15: -2.24 0.34 -3.01; O 129: -0.70 -3.45 -1.59; O 107: -2.89 -0.83 2.57; Ga 24: -2.57 -2.85 -0.99", "O": "atom 101", "is": "a hydroxyl's O", "neighbours_(and_how_many_O_each_metal_has)": "Ga at 2.09 Å (5 O), In at 2.11 Å (5 O), Zn at 2.23 Å (5 O); H at 0.991 Å", "from_the_defect_Å": 0.99, "in_the_perfect_film": "Ga at 1.91 Å (5 O), Zn at 1.99 Å (4 O), In at 2.01 Å (5 O)", "moved_from_there_Å": 0.15, "initial-state_shift_in_r²SCAN_eV": 0.9, "of_which_the_change_from_the_perfect_film_eV": 1.56, "absorption_in_the_perfect_film": {"cross-section_in_Mb_at_every_0.5_eV_from_528_eV": {"r²SCAN, whole hole": "0.00 0.00 0.00 0.00 0.02 0.07 0.18 0.33 0.45 0.51 0.54 0.63 0.78 0.97 0.98 1.01 1.04 0.89 0.72 0.56 0.45 0.44 0.44 0.41 0.40 0.43 0.44 0.41 0.39 0.40 0.44 0.42 0.37 0.35 0.34 0.35 0.37 0.40 0.41 0.40 0.44", "r²SCAN, half a hole": "0.00 0.00 0.00 0.01 0.03 0.08 0.17 0.30 0.44 0.54 0.57 0.60 0.73 0.84 0.95 1.16 1.25 1.19 0.99 0.76 0.66 0.61 0.56 0.53 0.50 0.51 0.51 0.48 0.47 0.53 0.54 0.47 0.42 0.38 0.38 0.40 0.42 0.42 0.41 0.43 0.48", "LAK, whole hole": "0.00 0.00 0.00 0.00 0.03 0.09 0.20 0.34 0.44 0.50 0.56 0.67 0.83 0.98 0.96 0.99 1.01 0.84 0.66 0.51 0.41 0.40 0.40 0.39 0.40 0.43 0.43 0.40 0.38 0.39 0.42 0.40 0.36 0.34 0.34 0.34 0.36 0.39 0.39 0.39 0.43"}, "peaks_in_eV_(and_Mb)": {"r²SCAN, whole hole": "535.8 (1.05), 540.8 (0.44), 543.1 (0.44)", "r²SCAN, half a hole": "536.0 (1.25), 542.8 (0.54)", "LAK, whole hole": "534.6 (0.99), 535.8 (1.02), 540.8 (0.44), 543.1 (0.42)"}, "edge_eV": {"r²SCAN, whole hole": 531.24, "r²SCAN, half a hole": 531.31, "LAK, whole hole": 531.17}, "mean_energy_eV": {"r²SCAN, whole hole": 538.44, "r²SCAN, half a hole": 538.59, "LAK, whole hole": 538.36}}, "absorption_with_the_defect": {"cross-section_in_Mb_at_every_0.5_eV_from_528_eV": {"r²SCAN, whole hole": "0.00 0.00 0.00 0.00 0.00 0.00 0.00 0.00 0.03 0.09 0.21 0.36 0.48 0.56 0.62 0.71 0.90 1.20 1.21 1.04 1.03 1.16 1.19 0.99 0.81 0.74 0.66 0.55 0.46 0.39 0.37 0.37 0.35 0.33 0.34 0.32 0.29 0.29 0.32 0.34 0.35", "r²SCAN, half a hole": "0.00 0.00 0.00 0.00 0.00 0.00 0.00 0.01 0.03 0.09 0.20 0.36 0.49 0.53 0.54 0.57 0.72 0.89 0.99 1.01 1.02 0.99 0.92 0.95 1.11 1.22 1.18 1.03 0.79 0.61 0.56 0.52 0.49 0.47 0.43 0.38 0.35 0.36 0.36 0.36 0.38", "LAK, whole hole": "0.00 0.00 0.00 0.00 0.00 0.00 0.00 0.00 0.03 0.10 0.20 0.33 0.47 0.57 0.66 0.77 0.97 1.19 1.12 0.98 1.03 1.16 1.18 0.96 0.73 0.65 0.62 0.52 0.45 0.39 0.37 0.36 0.34 0.32 0.34 0.33 0.30 0.29 0.31 0.33 0.35"}, "peaks_in_eV_(and_Mb)": {"r²SCAN, whole hole": "536.7 (1.26), 538.8 (1.21)", "r²SCAN, half a hole": "538.0 (1.02), 540.6 (1.22)", "LAK, whole hole": "536.6 (1.21), 538.8 (1.20)"}, "edge_eV": {"r²SCAN, whole hole": 533.14, "r²SCAN, half a hole": 533.16, "LAK, whole hole": 533.18}, "mean_energy_eV": {"r²SCAN, whole hole": 539.25, "r²SCAN, half a hole": 539.87, "LAK, whole hole": 539.22}}, "change_from_the_perfect_film_eV": {"edge": {"r²SCAN, whole hole": 1.9, "r²SCAN, half a hole": 1.85, "LAK, whole hole": 2.01}, "mean energy": {"r²SCAN, whole hole": 0.81, "r²SCAN, half a hole": 1.28, "LAK, whole hole": 0.85}}, "run_times": ["r²SCAN ground state, with core levels and field gradients, in VASP, 2 runs (168 to 169 atoms): 867 to 1,333 s each on 16 vCPUs (AMD EPYC, Intel Xeon).", "r²SCAN single point with a core hole, and its absorption at that density, in VASP, 2 runs (168 to 169 atoms): 3,100 to 3,256 s each on 16 vCPUs (AMD EPYC).", "r²SCAN single point with half a core hole, and its absorption at that density, in VASP, 2 runs (168 to 169 atoms): 1,391 to 3,044 s each on 16 vCPUs (AMD EPYC, Intel Xeon).", "LAK single point with a core hole, and its absorption at that density, in VASP, 2 runs (168 to 169 atoms): 2,468 to 3,534 s each on 16 vCPUs (AMD EPYC, Intel Xeon).", "LAK ground state, with core levels and field gradients, in VASP, 2 runs (168 to 169 atoms): 508 to 666 s each on 16 vCPUs (Intel Xeon)."]}